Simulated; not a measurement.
{"formula": "Zr2Zn", "space_group": "Cmcm", "property": "plasma frequency and Fermi velocity", "method": {"name": "r²SCAN", "program": "The DFT code and BoltzTraP2 26.3.1", "known_error": "In our tests on 28 metals, its plasma frequencies missed the measured ones by 13% in the median and were mostly too high, most of all in the magnets Fe and FeSn, at 1.7 and 2.6 times the measured."}, "notes": ["BoltzTraP2 interpolated the bands from 302 irreducible k-points. The sums over the Fermi surface are at 300 K, without spin–orbit coupling. The plasma frequency is Drude's, unscreened. All electrons are taken to have one mean free path λ, which isn't calculated. Correlations that make electrons heavier are left out."], "values": {"plasma_frequency_eV": 3.29, "rms_fermi_velocity_1e5_m_per_s": 3.42, "resistivity_times_mean_free_path_1e-16_ohm_m2": 16.6, "lowest_plasma_frequency_eV": 2.9, "highest_plasma_frequency_eV": 3.54, "resistivity_times_mean_free_path_along_best_axis_1e-16_ohm_m2": 15.2, "resistivity_times_mean_free_path_along_worst_axis_1e-16_ohm_m2": 20.0}, "structure": {"cell": {"a": 3.897, "b": 13.925, "c": 4.423}, "sites": [["Zr", "4c", 0, 0.0768, 0.25], ["Zr", "4c", 0, 0.7647, 0.25], ["Zn", "4c", 0, 0.4155, 0.25]], "relaxed_in": "r²SCAN", "starting_structure": "a calculated one from the Alexandria database"}, "ground_state": {"method": "r²SCAN", "program": "dft", "energy_above_hull_meV_per_atom": 57, "magnetic_order": "none"}, "notes_on_the_results": {"notes": ["The plasma frequency is 3.54 eV along c, 3.40 along a and 2.90 along b, with a root mean square of 3.29. On their own k-mesh, these sums have 0.71 states per eV and atom at the Fermi level.", "The resistivity times λ is 15.2 × 10⁻¹⁶ Ω m² along c, 15.5 along a and 20.0 along b, with a harmonic mean of 16.6.", "The remaining notes are on the crystal's structure and ground state.", "Another structure of this formula, one from the Materials Project in space group I4/mmm, lies 39 meV per atom below the crystal."]}, "run_times": {"this_property": ["r²SCAN single point with band energies (6 atoms, 400 k-points, bands at 116 k-points): 10 s on 4 vCPUs (AMD EPYC).", "r²SCAN single point with band energies, 2 runs (6 atoms, 400 k-points): 4 s (bands at 302 k-points) and 5 s (bands at 320 k-points) on 16 vCPUs (AMD EPYC).", "BoltzTraP2, band interpolation and Boltzmann transport, 2 runs (6 atoms, 6 bands): 4 s (116 irreducible k-points) and 4 s (302 irreducible k-points) on 4 vCPUs (AMD EPYC).", "Together these used 3.6 vCPU-minutes."]}}